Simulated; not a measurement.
{"formula": "C4H6FO6Tb", "space_group": "C2/m", "property": "large polarons", "method": {"name": "r²SCAN+rVV10, by Fröhlich's model and Feynman's solution of it, from the band masses, the Born charges and the vibrations at Γ, with the response to a field in r²SCAN", "program": "our DFT code", "known_error": "In our tests on six simple semiconductors and halides, the electrons' coupling lay within 20% of the value that follows from measurements in five (listed by Devreese, arXiv:cond-mat/0004497) and was half of it in CuCl (whose measured phonon we took from memory), and holes, edges of d or f bands and compounds of Pb, Bi or Po weren't tested; none of those tests used our PAW files with 4f in the core."}, "notes": ["With 4f held in the core, the band edges are those of the other electrons, and the real crystal may have a 4f level between them.", "Masses are in electron masses, at the polar phonons' energy from each band edge, and α is the Fröhlich coupling. The model leaves out short-range forces, which can trap a carrier whatever its α.", "Here k is in the reciprocal vectors of the cell that is given.", "The remaining notes are on the crystal's structure and ground state.", "Tb is calculated as trivalent, with its 4f electrons held in the core, so their moment and levels are left out. Its PAW file is pslibrary's, regenerated with an added f projector that was set by agreement with VASP.", "Tb's filled 4f level can really lie above the anions' bands, and narrow the gap greatly.", "The gap in r²SCAN+rVV10 is usually too narrow, unless a real 4f level lies inside it."], "caution": "Some of these results are doubtful; see the notes after them.", "structure": {"cell": {"a": 9.07, "b": 9.742, "c": 8.84, "beta": 119.51}, "sites": [["Tb", "4i", 0.1002, 0, 0.2368], ["H", "8j", 0.0497, 0.391, 0.2437], ["H", "8j", 0.1225, 0.3362, 0.958], ["H", "8j", 0.1693, 0.0778, 0.5856], ["C", "8j", 0.0874, 0.3755, 0.8287], ["C", "8j", 0.132, 0.2713, 0.7308], ["O", "4i", 0.2062, 0, 0.5423], ["O", "4i", 0.3255, 0, 0.16], ["O", "8j", 0.0793, 0.15, 0.7208], ["O", "8j", 0.2188, 0.3091, 0.6634], ["F", "4g", 0, 0.1319, 0]], "relaxed_in": "r²SCAN+rVV10", "starting_structure": "a measured one from the Crystallography Open Database"}, "values": {"electron_frohlich_coupling": null, "electron_polaron_binding_meV": null, "electron_polaron_mass_m_e": null, "hole_frohlich_coupling": null, "hole_polaron_binding_meV": null, "hole_polaron_mass_m_e": null, "mean_longitudinal_polar_phonon_meV": null}, "ground_state": {"method": "r²SCAN+rVV10", "program": "our DFT code", "energy_above_hull_meV_per_atom": 132, "magnetic_order_without_4f_moments": "none"}, "notes_on_the_results": {"notes": ["A vibration at Γ is imaginary, at 110i cm⁻¹, so the crystal would distort. That vibration's kinetic energy is 45% H, 38% O and 12% C.", "ε∞ is 2.59. What follows is for the undistorted crystal, and leaves out any vibration that stays imaginary with the long wave's own field. By the others, 1/ε∞ − 1/ε₀, as a mean over directions, is 0.192. The longitudinal polar modes that screen most lie between 23 and 202 meV. One mean stands for them only roughly. Of all this, only ε∞ counts as a value.", "Electrons, at the zone-boundary point k = (1, 0, −0.5): the conductivity mass is 1.6, and α uses ⟨√m⟩² = 1.8. Summed over the polar modes, α is 4.58, and with a mean phonon of 49 meV the length √(ħ/2mω) is 6.6 Å. The polaron is bound by 242 meV, and its mass is 6.4. By direction and band, the masses run from about 1.0 to 4.2 or more, so one mass stands for them only roughly. None of these numbers for the electrons counts as a value, since the crystal would distort.", "Holes, at Γ: the conductivity mass is 5.8, and α uses ⟨√m⟩² = 8.2. Summed over the polar modes, α is 9.68, and with a mean phonon of 50 meV the length √(ħ/2mω) is 3.0 Å. The polaron is bound by 647 meV, and its mass is 5300. With the band's anisotropy, the coupling is taken to add to the polaron's mass as α = 15.47 would in a round band. By direction and band, the masses run from about 2.0 to 21 or more, so one mass stands for them only roughly. The polaron's binding and mass are unsure, since so strongly coupled a carrier may well trap itself and hop, which a large polaron's model doesn't describe. None of these numbers for the holes counts as a value, since the crystal would distort.", "The remaining notes are on the crystal's structure and ground state.", "Its volume ends 6% smaller than in the measured structure from which it began. The calculation leaves out thermal and zero-point expansion."]}, "run_times": {"this_property": ["Our DFT code, r²SCAN+rVV10 finite-difference Γ-point phonons with their ground state (36 atoms, 32 k-points): 42 min on 16 vCPUs (AMD EPYC).", "Our DFT code, r²SCAN DFPT permittivity and Born charges with their ground state (36 atoms, 32 k-points): 2.3 min on 16 vCPUs (AMD EPYC).", "Our DFT code, r²SCAN+rVV10 single point with band energies, 2 runs (36 atoms, 32 k-points, bands at 98 k-points): 14 to 16 s each on 16 vCPUs (AMD EPYC).", "Together these used 12 vCPU-hours."]}}